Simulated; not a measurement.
{"formula": "Cs3PrEr2Te6", "space_group": "C2/m", "property": "orbital make-up of the electronic states", "method": {"name": "r²SCAN+rVV10, with Löwdin's projections of the states", "program": "our DFT code", "known_error": "In our tests on 61 crystals, our DFT code and VASP agreed within 0.05 eV on a centre and 1 point on a share nine times in ten, but another choice of orbitals often changes a share by 10 to 60% of itself, and typically moves a centre by 0.1 eV, or by 0.3 for an early metal's d and 0.7 for a metal's p."}, "notes": ["Our DFT code projects the states on free atoms' orbitals, made orthogonal by Löwdin's method, and our own script averages over energy, so counts and shares are approximate.", "A shell's centre is the mean energy of the middle 80% of its filled states, over all its element's atoms, and its marks are the means around their 10% and 90% points. Its count includes its share of the bonds, so a formally empty shell has one too.", "Energies are from the valence-band top, and states are counted down to −17 eV. A shell may have gaps between its marks, so its centre is a mean and needn't be a level. Weight in a distant band can pull a mark far out, and the centre too.", "The shares of the highest filled and the lowest empty state are means over any states that are degenerate with them. Those within 0.3 eV can differ, since a flatter band nearby can outweigh that state.", "The rest of the states lies in shells that aren't named, such as most elements' outer s, or in no orbital, as between the atoms. Most metals' empty p shells aren't projected on, so their neighbours' counts and shares take in part of that weight.", "The empty d shell of Cs isn't projected on, so the other atoms' shares take in part of that weight.", "The d shells of Pr and Er are wide enough to take in part of the neighbours' states, so their weight in the filled states can be too high.", "These states are calculated without spin–orbit coupling, which would split Cs 5p and Te 5p.", "The remaining notes are on the crystal's structure and ground state.", "Pr and Er are calculated as trivalent, with their 4f electrons held in the core, so those moments and levels are left out. Their PAW files are pslibrary's, regenerated with an added f projector that was set by agreement with VASP.", "The gap in r²SCAN+rVV10 is typically 20 to 30% too narrow, by our tests.", "With spin–orbit coupling a gap in r²SCAN+rVV10 is usually too narrow, so it needn't be nearer the real one than the gap without.", "The ground state's values with spin–orbit coupling are our DFT code's without it, plus the changes that VASP finds in r²SCAN, since our DFT code can't add it with our PAW files that hold 4f electrons in the core."], "caution": "The crystal's structure or ground state is in some doubt; see the notes after the results.", "values": {"filled_shells": {"Cs 5p": {"electrons_per_atom": 6.0, "centre_eV": -8.71, "lower_mark_eV": -9.2, "upper_mark_eV": -8.5}, "Pr 5d": {"electrons_per_atom": 1.8, "centre_eV": null, "lower_mark_eV": null, "upper_mark_eV": -1.1}, "Er 5d": {"electrons_per_atom": 1.8, "centre_eV": null, "lower_mark_eV": null, "upper_mark_eV": -1.1}, "Te 5s": {"electrons_per_atom": 1.7, "centre_eV": -10.16, "lower_mark_eV": -10.5, "upper_mark_eV": -9.0}, "Te 5p": {"electrons_per_atom": 4.8, "centre_eV": -1.61, "lower_mark_eV": -2.8, "upper_mark_eV": -0.6}}, "shares_within_0.3_eV_of_the_valence_band_top_percent": {"Te 5p": 94, "Er 5d": 2, "Pr 5d": 1, "the rest": 2}, "shares_within_0.3_eV_of_the_conduction_band_bottom_percent": {"Er 5d": 39, "Pr 5d": 33, "Te 5p": 6, "the rest": 22}, "shares_of_the_highest_filled_state_percent": {"Te 5p": 98, "the rest": 1}, "shares_of_the_lowest_empty_state_percent": {"Er 5d": 39, "Pr 5d": 31, "Te 5p": 5, "the rest": 25}}, "structure": {"cell": {"a": 7.839, "b": 13.576, "c": 9.238, "beta": 106.44}, "sites": [["Cs", "2a", 0, 0, 0], ["Cs", "4g", 0, 0.3377, 0], ["Pr", "2d", 0, 0.5, 0.5], ["Er", "4h", 0, 0.1671, 0.5], ["Te", "4i", 0.2186, 0, 0.691], ["Te", "8j", 0.2369, 0.3275, 0.6931]], "relaxed_in": "r²SCAN+rVV10", "starting_structure": "a calculated one from the Alexandria database"}, "ground_state": {"method": "r²SCAN+rVV10", "program": "our DFT code", "energy_above_hull_meV_per_atom": 4, "magnetic_order_without_4f_moments": "none"}, "notes_on_the_results": {"notes": ["Part of Pr 5d lies far down, among the s bands, which pull its lower mark down to −8.2 eV, and can pull its centre too, which comes out at −2.26 eV, so neither is given as a value.", "Part of Er 5d lies far down, among the s bands, which pull its lower mark down to −9.1 eV, and can pull its centre too, which comes out at −2.41 eV, so neither is given as a value.", "The highest energy at which Cs 5p holds most of the states is −8.31 eV, and the next band begins 4.95 eV above that.", "The remaining notes are on the crystal's structure and ground state.", "The ground state's band edges weren't searched for again with spin–orbit coupling, so its gap with that may be too wide."]}, "run_times": {"this_property": ["Our DFT code, r²SCAN+rVV10 single point with density of states (12 atoms, 48 k-points, 567-point k-mesh for the density of states): 89 s on 16 vCPUs (Intel Xeon)."]}}